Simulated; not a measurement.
{"subject": "Segregation of P in place of Mo to the coincidence interface of tetragonal MoSi2(110) with β-Si3N4(0001)", "series": ["Guests in place of Mo at the coincidence interface of tetragonal MoSi2(110) with β-Si3N4(0001), in which the guest changes", "P in place of Mo at the interfaces of MoSi2 (C11b), in which the other material or the faces that meet changes"], "method": "Plane-wave PAW r²SCAN, at a cutoff of 510 eV, with no spin–orbit coupling, zero-point energy or entropy. The periodic cell has 110 sites and one guest for every 0.53 nm² of the interface, 7.8 Å from its images. Its size is fixed, and its second interface, whose atoms are held, is 13.6 Å away across the MoSi2. The learned potential PET-MAD proposed forms at the interface from 36 starts. r²SCAN relaxed 9 of those forms, mostly the likeliest to be lowest. The perfect crystal, in a cell of 81 sites, was searched likewise. Throughout, the perfect crystal included, the guest replaces one Mo atom. It may prefer another sort of site, which isn't compared here. A guest beside a vacancy wasn't tried, and a large one may lie lower there. Nor was it tried on the sites of the Si3N4 or inside that, where it may lie lower. Relaxations ran to 0.015 eV/Å, looser than the program's default, on 6 k-points with a Gaussian smearing of 0.25 eV. Each energy is a single point on 42 k-points, at a smearing of 0.15 eV, with a search for lower electronic states, extrapolated to no smearing. In those the program solves a few k-points and interpolates to the rest, which isn't its default, and the search's trials take a coarser mesh. The other cells' meshes are about as dense. The other methods are such single points on r²SCAN's lowest structures, scaled to their own volume of MoSi2: PBEsol (480 eV, lengths × 0.9978) and RPBE (480 eV, lengths × 1.0101). Neighbours are an element's atoms up to 1.25 times as far as its nearest. A segregation energy is a form's energy less that of the guest's lowest form in the perfect crystal, so a negative one means that the interface binds it. The perfect crystal's lowest form was also relaxed in r²SCAN in a cell of 432 sites. That changes its lowest energy by -0.09 eV in r²SCAN, -0.07 eV in PBEsol and -0.07 eV in RPBE, and the segregation energies count from there. Whether the guest would dissolve or precipitate isn't tested.", "known_errors": "In our tests on 6 cases at interfaces, twice the area moved the lowest segregation energy by 0.04 eV on average (8% of the mean size, and at most 0.11 eV), and the change in the work of separation by 0.07 eV on average (8% of the mean size, and at most 0.18 eV). Harder searches on other potentials found a form over 0.05 eV lower, in the bulk or at the interface, in none of 20 random cases, and on the faces in 4 of 20. None of those tests had a compound wire or SiO2. In MoSi2 and WSi2 a defect's energy can converge slowly with the cell's size. So a weak binding's sign may differ at a lower coverage. ", "lab_check": "Too few measurements could be compared to pass or fail our segregation energies at interfaces. Against the only one, a loosely measured enthalpy at Al's interface with Al₂O₃, r²SCAN bound the guest too weakly, by 57% of the measured size.", "clean_interface": {"method": "r²SCAN", "surface_cells_of_wire_and_partner": [3, 1], "angle_between_their_shortest_lattice_vectors_deg": 29.9, "wire_strain_percent": 0, "partner_principal_strains_percent": [3.1, 2.8], "wire_thickness_A": 13.6, "partner_thickness_A": 12.1, "wire_atoms_in_a_full_layer": 9, "wire_atoms_added_at_the_interface": 0, "wires_outer_layers": [{"atoms": 9, "spacing_from_the_partners_first_layer_A": 2.05}], "pairs_across_the_interface": {"Mo-N": {"shortest_A": 2.8}, "Mo-Si": {"shortest_A": 2.46, "within_3.18_A": {"pairs_per_nm2": 5.6, "mean_A": 2.51}}, "Si-N": {"shortest_A": 1.77, "within_2.18_A": {"pairs_per_nm2": 7.5, "mean_A": 1.89}}, "Si-Si": {"shortest_A": 2.51, "within_2.66_A": {"pairs_per_nm2": 7.5, "mean_A": 2.57}}}, "work_of_separation_J_m2": 2.25, "work_of_adhesion_against_a_perfect_face_J_m2": 2.25, "work_of_parting_one_layer_within_the_wire_J_m2": 3.57, "found_by": "learned potentials' searches over translations and the number of the wire's formula units, with the lowest forms relaxed in r²SCAN. The orientation and termination were chosen, and the interface was kept sharp."}, "in_the_perfect_crystal": [{"form": "in place of Mo", "r²SCAN": {"site_without_the_guest": {"neighbours": "10 Si at a mean 2.60 Å and 4 Mo at a mean 3.20 Å", "Voronoi_volume_A3": 13.3}, "guest_off_that_site_A": 0.73, "guest_to_neighbours_A": {"Si": [2.26, 2.26, 2.3, 2.69, 2.69], "Mo": [2.69, 3.33, 3.33]}, "guest_Voronoi_volume_A3": 13.8, "largest_move_of_the_host_A": 0.18, "guest_Bader_charge_e": -1.48, "guest_Hirshfeld_moment_muB": 0.0}, "PBEsol": {"guest_Hirshfeld_moment_muB": 0.0}, "RPBE": {"guest_Hirshfeld_moment_muB": 0.0}}], "at_the_interface": [{"form": "in place of Mo, 1.0 Å from the plane", "such_places_per_nm2": 1.88, "r²SCAN": {"site_without_the_guest": {"neighbours": "9 Si at a mean 2.63 Å, 2 N at a mean 3.14 Å and 2 Mo at a mean 3.23 Å", "Voronoi_volume_A3": 14.4}, "guest_off_that_site_A": 0.74, "guest_to_neighbours_A": {"Si": [2.26, 2.44, 2.46, 2.49, 2.69], "N": [2.99, 3.05, 3.37, 3.52, 3.58], "Mo": [3.05, 3.72]}, "guest_Voronoi_volume_A3": 16.1, "largest_move_of_the_host_A": 0.69, "guest_Bader_charge_e": -1.39, "guest_Hirshfeld_moment_muB": 0.0, "segregation_energy_eV": -4.73}, "PBEsol": {"guest_Hirshfeld_moment_muB": 0.0}, "RPBE": {"guest_Hirshfeld_moment_muB": 0.0}}, {"form": "in place of Mo, 1.1 Å from the plane (the roomiest site)", "such_places_per_nm2": 1.88, "r²SCAN": {"site_without_the_guest": {"neighbours": "9 Si at a mean 2.63 Å, 5 N at a mean 3.45 Å and 2 Mo at a mean 3.18 Å", "Voronoi_volume_A3": 14.4}, "guest_off_that_site_A": 0.96, "guest_to_neighbours_A": {"Si": [2.33, 2.36, 2.44, 2.45, 2.7], "Mo": [2.78], "N": [3.01, 3.04, 3.63, 3.64, 3.73]}, "guest_Voronoi_volume_A3": 16.1, "largest_move_of_the_host_A": 0.65, "guest_Bader_charge_e": -1.41, "guest_Hirshfeld_moment_muB": 0.0, "segregation_energy_eV": -4.73}}, {"form": "in place of Mo, 0.8 Å from the plane (the tightest site)", "such_places_per_nm2": 1.88, "r²SCAN": {"site_without_the_guest": {"neighbours": "9 Si at a mean 2.54 Å and 2 Mo at a mean 3.09 Å", "Voronoi_volume_A3": 13.1}, "guest_off_that_site_A": 0.64, "guest_to_neighbours_A": {"Si": [2.27, 2.39, 2.41, 2.44], "N": [3.08, 3.19, 3.25, 3.32, 3.46]}, "guest_Voronoi_volume_A3": 16.4, "largest_move_of_the_host_A": 0.79, "guest_Bader_charge_e": -1.42, "guest_Hirshfeld_moment_muB": 0.0, "segregation_energy_eV": -4.24}}, {"form": "off its site, 2.0 Å from the plane, with one Mo site left empty 1.7 Å away", "such_places_per_nm2": 1.88, "r²SCAN": {"site_without_the_guest": {"neighbours": "10 Si at a mean 2.65 Å and 4 Mo at a mean 3.16 Å", "Voronoi_volume_A3": 13.7}, "guest_off_that_site_A": 1.7, "guest_to_neighbours_A": {"Si": [2.25, 2.26, 2.53, 2.78], "Mo": [2.46, 2.54, 2.83]}, "guest_Voronoi_volume_A3": 14.9, "largest_move_of_the_host_A": 0.75, "guest_Bader_charge_e": -1.17, "guest_Hirshfeld_moment_muB": 0.0, "segregation_energy_eV": -2.83}}], "lowest_form": {"segregation_energy_eV": {"r²SCAN": -4.73, "PBEsol": -4.08, "RPBE": -4.1}, "agreement": "The methods agree on the sign. In r²SCAN, PBEsol and RPBE the interface binds the guest. They span 0.65 eV, or 14% of the largest."}, "cohesion": {"method": "The cell is parted between its two materials by 13 Å of vacuum, with a dipole correction, and relaxed. The change in the work of separation is the guest's energy on the faces less that in its lowest form at the interface (Rice and Wang's measure), so a positive one strengthens it and a negative one embrittles it. This is ideal brittle parting, with no plasticity, and it matters only as far as the guest gathers there. r²SCAN relaxed 6 forms on the faces, all but one from the potential. The two materials stay joined at the cell's second interface.", "lab_check": "This sort missed its lab check, of the sign of a guest's effect on adhesion. With the guest in the lowest form that counted on either face, r²SCAN (in some cases r²SCAN+rVV10) had the right sign in 12 of 13 cases where it lowers a measured adhesion, and in 6 of 11 where it raises one (3 of 11 before we found values on oxides' faces unsound, and stopped counting them). With the guest kept on the wire's face those were 9 of 13 and 9 of 11. Most of the measurements are loose, and a bare face can be far more reactive than a real one.", "doubts": ["Some of these results are doubtful; see the notes after them."], "with_the_guest_on_the_face_of_the_wire": {"form": "1.7 Å beyond the outermost plane of the face of MoSi2, with one Mo site left empty 3.2 Å away", "r²SCAN": {"site_without_the_guest": {"neighbours": "8 Si at a mean 2.59 Å and 2 Mo at a mean 3.15 Å"}, "guest_off_that_site_A": 3.17, "guest_to_neighbours_A": {"Si": [2.21, 2.21], "Mo": [2.62]}, "largest_move_of_the_host_A": 0.1, "guest_Bader_charge_e": -1.31, "guest_Hirshfeld_moment_muB": 0.0, "change_in_work_function_eV": 0.89, "segregation_energy_eV": -5.74}, "PBEsol": {"guest_Hirshfeld_moment_muB": 0.0}, "RPBE": {"guest_Hirshfeld_moment_muB": 0.0}, "change_in_work_of_separation_eV_per_guest": {"r²SCAN": -1.01, "PBEsol": -1.0, "RPBE": -1.08}}, "with_the_guest_on_the_face_of_the_other_material": {"form": "1.1 Å beyond the outermost plane of the face of Si3N4, with one Mo site left empty on the other face", "r²SCAN": {"site_without_the_guest": {"neighbours": "8 Si at a mean 2.59 Å and 2 Mo at a mean 3.15 Å"}, "guest_to_neighbours_A": {"N": [1.63]}, "largest_move_of_the_host_A": 1.28, "guest_Bader_charge_e": 0.67, "guest_Hirshfeld_moment_muB": 0.39, "change_in_work_function_eV": -0.96}, "PBEsol": {"guest_Hirshfeld_moment_muB": 0.37}, "RPBE": {"guest_Hirshfeld_moment_muB": 0.38}}, "notes_on_the_results": {"doubts": ["So its faces are metastable, and the value of a guest that disturbs them is unsure by up to about 0.3 eV.", "The bare Si3N4 is rough and soft. "]}}, "structure": {"about": "The lowest form at the interface, relaxed in r²SCAN, in Å, from the guest outwards. The interface is normal to z.", "cell": [[6.765, 3.918, 0.0], [-6.787, 3.918, 0.0], [-1.081, -1.004, 25.682]], "atoms": "P 0.00 0.00 0.00; Si 0.70 -0.14 2.15; Si 1.93 1.43 0.43; Si -0.59 2.35 -0.44; Si 1.93 -1.57 -0.01; Si 0.43 0.71 -2.56; Si -2.80 0.93 0.17; N 1.63 1.29 2.16; Mo 0.43 -1.85 -2.38; N 1.83 -1.48 1.94; Si -1.85 -0.58 -2.52; Si -2.90 -1.44 -0.31; Si -0.74 -3.23 0.45; N -2.50 1.16 1.94; N -0.34 -0.09 3.50; N -0.53 -2.84 2.12; Si 2.71 -0.63 -2.41; Mo -1.83 1.98 -2.56; Mo 3.90 -0.09 -0.31; Si -2.08 0.18 3.34; Si 1.20 -3.19 2.01; Si 0.43 3.31 -2.49; Mo 2.71 1.98 -2.51; Si 3.66 -1.09 1.96; N -2.76 -1.45 3.27; Si 2.26 2.24 3.43; Si -1.66 -2.83 3.42; Mo -0.70 0.04 -4.74; Si -4.08 0.67 -2.45; Si 0.72 -0.03 4.90; Si 1.54 -1.27 -4.66; Si 1.56 1.35 -4.75; Mo -5.23 -0.10 -0.34; N 1.78 -1.44 4.81; N 4.09 -0.34 3.47; N 1.75 1.41 4.88; Si -0.69 -2.56 -4.69; Si -0.71 2.65 -4.73; N -2.52 1.04 4.82; Si 4.98 0.68 -2.45; N -0.69 -2.88 4.87; Si -2.97 -1.28 -4.71; Si -2.97 1.35 -4.75; Si 1.07 -3.07 4.87; Mo 3.82 0.03 -4.71; Si 3.55 -1.25 4.85; N -5.17 -0.06 3.49; N -0.27 -0.01 6.32; Si -2.03 0.17 6.26; N -2.74 -1.45 6.25; Si 0.40 0.69 -7.00; Mo -5.23 0.06 -4.72; Si -1.69 -2.88 6.29; Mo 0.41 -1.91 -6.94; Si -1.84 -0.60 -7.01; Mo -1.86 2.00 -6.96; N 4.06 -0.41 6.29; Si 2.68 -0.60 -6.98; Mo 2.67 2.01 -6.96; Si 0.41 3.32 -7.00; Si 0.74 -0.03 7.76; Si -4.50 -1.64 6.29; N 1.76 1.42 7.72; N 1.79 -1.45 7.75; Si -4.12 0.70 -6.97; N -2.50 1.04 7.70; N -5.23 -0.02 6.30; N -0.69 -2.90 7.72; Si 1.07 -3.07 7.74; Si 4.92 0.70 -6.95; Si 3.55 -1.27 7.73; N -0.26 -0.03 9.20; Mo -0.73 0.06 -9.19; Si -2.02 0.17 9.15; Si 1.54 -1.25 -9.19; Si 1.53 1.38 -9.25; Si -0.74 -2.56 -9.18; Si -0.76 2.67 -9.24; N -2.72 -1.46 9.19; Si -1.67 -2.88 9.16; Si -2.99 1.35 -9.24; Si -3.00 -1.25 -9.33; Mo 3.78 0.07 -9.16; N 4.06 -0.40 9.14; Si -4.48 -1.65 9.14; N -5.20 -0.03 9.15; Mo -5.25 0.05 -9.17; Si 0.72 -0.06 10.66; N 1.77 1.35 10.52; N -2.52 1.08 10.53; N -0.61 -2.88 10.54; N 1.80 -1.46 10.73; Si 1.13 -3.09 10.61; Si 3.54 -1.22 10.60; Mo 0.38 -1.88 -11.29; Si 2.72 -0.59 -11.33; Mo -1.85 2.02 -11.38; Si -1.78 -0.58 -11.64; Si 0.57 0.63 -11.82; Si 0.37 3.40 -11.37; Mo 2.62 2.08 -11.50; N -0.32 0.06 12.08; Si -2.10 0.30 12.02; N -2.70 -1.45 12.03; Si -1.52 -2.86 12.02; N 4.10 -0.27 11.91; Si -4.33 0.85 -12.01; Si -4.45 -1.76 11.94; N -5.11 -0.14 11.93; Si 4.90 0.59 -12.03"}, "run_times": ["relaxations with the learned potential PET-MAD, which propose the guest's sites, 3 runs (81 to 110 atoms): 71 to 280 s each on 16 vCPUs (AMD EPYC, Intel Xeon).", "r²SCAN relaxation, 35 runs (81 to 110 atoms): 45 to 565 s each on 8 vCPUs (AMD EPYC, AMD EPYC 9755, Intel Xeon, Intel Xeon 6975P-C).", "r²SCAN single point, with a search for lower electronic states, in the DFT code, 11 runs (81 to 110 atoms): 231 to 2,242 s each on 8 vCPUs (AMD EPYC, AMD EPYC 9755, Intel Xeon).", "PBEsol stresses of the perfect crystal, for its lattice, in the DFT code (3 atoms): 20 s on 16 vCPUs (AMD EPYC).", "PBEsol single point, with a search for lower electronic states, in the DFT code, 8 runs (81 to 110 atoms): 78 to 694 s each on 8 vCPUs (AMD EPYC, AMD EPYC 9755, Intel Xeon).", "RPBE stresses of the perfect crystal, for its lattice, in the DFT code (3 atoms): 19 s on 16 vCPUs (AMD EPYC).", "RPBE single point, with a search for lower electronic states, in the DFT code, 8 runs (81 to 110 atoms): 99 to 783 s each on 8 vCPUs (AMD EPYC, AMD EPYC 9755, Intel Xeon).", "r²SCAN single point, with a search for lower electronic states, in the DFT code, in which at least one calculation stopped for want of memory (110 atoms): 1,190 s on 8 vCPUs (AMD EPYC 9755).", "r²SCAN single point, with a search for lower electronic states, in the DFT code, 3 runs (110 to 432 atoms): 61 to 69 s each on one H100.", "PBEsol single point, with a search for lower electronic states, in the DFT code, 3 runs (110 to 432 atoms): 20 to 35 s each on one H100.", "RPBE single point, with a search for lower electronic states, in the DFT code, 3 runs (110 to 432 atoms): 19 to 32 s each on one H100.", "rev-vdW-DF2 stresses of the perfect crystal, for its lattice, in the DFT code (3 atoms): 36 s on 16 vCPUs (Intel Xeon).", "rev-vdW-DF2 single point, with a search for lower electronic states, in the DFT code, 2 runs (81 atoms): 89 to 112 s each on 8 vCPUs (AMD EPYC).", "r²SCAN relaxation (432 atoms): 14 s on one H100.", "rev-vdW-DF2 single point, with a search for lower electronic states, in the DFT code, 2 runs (432 atoms): 25 to 34 s each on one H100."]}